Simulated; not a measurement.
{"formula": "KS2O3", "space_group": "Cc", "property": "point defect", "of": {"defect": "C on O's site", "site": ["O", "4a", 0.395, 0.3293, 0.6102]}, "method": {"name": "r²SCAN supercell at one k-point, searched from several starting structures in PBEsol, corrected for its size, and set against HSE06's band edges", "program": "VASP 6.6.1, with our DFT code for the band edges and the permittivity, and pydefect 0.10.1 for the correction", "known_error": "Twenty-four acceptors' levels were 0.26 eV from measured ones on average, and mostly too deep; formation energies were 0.5 eV off for Schottky and Frenkel pairs, nearly all in halides, and a like calculation of neutral oxygen vacancies was 0.8 eV off."}, "notes": ["The remaining notes are on the crystal's structure and ground state.", "The gap in r²SCAN is typically 20 to 30% too narrow, by our tests."], "caution": "Some of these results are doubtful; see the notes after them.", "values": {"stable_charges": null, "transition_levels": null, "formation_energy_with_fermi_level_at_valence_band_top_eV": null, "formation_energy_with_fermi_level_in_mid_gap_eV": null}, "structure": {"cell": {"a": 22.225, "b": 8.005, "c": 10.137, "beta": 102.48}, "sites": [["K", "4a", 0, 0.0725, 0], ["K", "4a", 0.1551, 0.4118, 0.0613], ["K", "4a", 0.2053, 0.1151, 0.6763], ["K", "4a", 0.2918, 0.3453, 0.3906], ["S", "4a", 0.0099, 0.4468, 0.1759], ["S", "4a", 0.0319, 0.3104, 0.3458], ["S", "4a", 0.0551, 0.3165, 0.7326], ["S", "4a", 0.1188, 0.1941, 0.3451], ["S", "4a", 0.2727, 0.1699, 0.0069], ["S", "4a", 0.3639, 0.3707, 0.7187], ["S", "4a", 0.3688, 0.2108, 0.023], ["S", "4a", 0.3783, 0.1429, 0.8372], ["O", "4a", 0.0136, 0.1993, 0.6497], ["O", "4a", 0.0585, 0.3012, 0.877], ["O", "4a", 0.1153, 0.3315, 0.6979], ["O", "4a", 0.1162, 0.058, 0.4388], ["O", "4a", 0.1179, 0.1438, 0.2062], ["O", "4a", 0.1674, 0.3167, 0.3959], ["O", "4a", 0.2405, 0.299, 0.9168], ["O", "4a", 0.2595, 0.0012, 0.9537], ["O", "4a", 0.2656, 0.1891, 0.1463], ["O", "4a", 0.2972, 0.3908, 0.6711], ["O", "4a", 0.3917, 0.5041, 0.8089], ["O", "4a", 0.395, 0.3293, 0.6102]], "relaxed_in": "r²SCAN", "starting_structure": "a measured one from the Crystallography Open Database"}, "ground_state": {"method": "r²SCAN", "program": "our DFT code", "energy_above_hull_meV_per_atom": 39, "magnetic_order": "none"}, "notes_on_the_results": {"notes": ["Charges from +2 to −2 were calculated, in a supercell of 96 atoms whose images lie 11.8 Å apart. There, at one mean-value k-point, away from Γ, VASP relaxed 18 defect structures with PBEsol, and then, with r²SCAN, the best at each charge that the defect held. A relaxation stops, often at its first step in the second functional, once it is predicted to gain under 4 meV more in the first or 8 meV in the second, and that gain is counted. One that runs out of steps may have up to 50 meV left. The size correction (after Kumagai and Oba) uses a static permittivity taken as 5.4 to 6.0 by axis. In our DFT code's perturbation theory with r²SCAN a polar vibration is too near zero in frequency to fix the permittivity, and that vibration is taken as real and very soft. Of three sites it is on the one that is lowest at a charge of −2, by 1.89 and 2.10 eV in PBEsol. Its other charges were started only there, and on another site its levels may differ. Of the twelve sites that O has, only three were calculated.", "The band edges are HSE06's, by our DFT code, 5.1 eV apart. Aligned by the mean electrostatic potential, HSE06's valence-band top lies 0.55 eV below r²SCAN's, and its conduction-band bottom 0.39 eV above r²SCAN's, whose gap is 4.18 eV with the supercell's settings. Unless it is said below, a deep level stays put while those edges move, so its depth changes by that edge's shift.", "The defect's levels aren't settled, since at a charge of +2 the whole cell rearranged. Started from the same rearrangement, the perfect supercell gains nothing that matters in PBEsol, so the rearrangement is the defect's own, and reaches too far for this cell.", "The study goes on without counting those runs of the defect, so none of the numbers below is settled. As the Fermi level rises through the gap, the defect's charge goes from +1 to 0, then −1, then −2. (+1/0) lies 3.14 eV above the valence-band top and 1.98 eV below the conduction-band bottom. (0/−1) lies 3.40 eV above the valence-band top and 1.71 eV below the conduction-band bottom. (−1/−2) lies 3.52 eV above the valence-band top and 1.59 eV below the conduction-band bottom.", "At a charge of −2, it has 2 S at 1.63 to 1.70 Å, where O had 1 S at 1.46 Å, and one S atom has moved 1.5 Å towards the defect's site. At a charge of −1, with one unpaired electron and 77% of the atoms' spin on two S and three O, it has 2 S at 1.65 Å, where O had 1 S at 1.46 Å, and lies 0.6 Å off the site, and one S atom has moved 1.1 Å towards the defect's site. At a charge of 0, it has 2 S at 1.62 to 1.66 Å, where O had 1 S at 1.46 Å, and lies 2.1 Å off the site, and one O atom has moved 1.7 Å towards the defect's site. At a charge of +1, with one unpaired electron and 58% of the atoms' spin on one C and one S, it has 3 S at 1.71 to 1.78 Å, where O had 1 S at 1.46 Å, and lies 2.5 Å off the site, and one O atom has moved 2.2 Å towards the defect's site.", "Formation energy, not settled: 4.19 eV with the Fermi level in mid-gap (1.63 eV at the valence-band top and 1.47 eV at the conduction-band bottom), under the conditions of growth that favour the defect most, with chemical potentials, counted from the elements at 0 K, of −0.39 eV for C and −1.85 eV for O, in equilibrium with elemental S, solid K₂SO₄ from the Materials Project, solid K₂S₂O₇ from the Materials Project and solid CO₂ from the Materials Project. These energies put the crystal 39 meV per atom above its competing phases of other formulas, so it is taken as level with them, which narrows the chemical potentials' range or fixes them.", "At a charge of 0 the defect can capture a hole from the valence-band top, which frees 3.14 eV. Its luminescence isn't settled, since its levels aren't, so these numbers are only for information. The atoms then move, by 15.6 amu^½ Å in mass-weighted distance, and give 2.43 eV to phonons, so the emission peaks at 0.71 eV. Of that relaxation, 0.27 eV is the correction for the cell's size, mostly for the ions' polarisation beyond it. The motion and its forces are only those within the cell. By the forces that set off that motion, the phonons' mean energy is 27 meV, and so the Huang–Rhys factor is 89. That makes the band 0.60 eV wide at half its height in the cold, and 0.87 eV at 300 K. The two states' parabolas cross 0.05 eV up, which is the classical barrier to capture without light. Any error in HSE06's gap passes into these energies.", "At a charge of +2 and −2 at least one starting structure didn't settle, or rearranged the whole cell, and is left out.", "These further numbers aren't settled. Another state at a charge of +2 isn't counted, since the whole cell rearranged. If it is counted, then by r²SCAN's own states, at +2, +1, 0, −1 and −2, (+2/+1) lies 0.39 eV above the valence-band top.", "At a charge of 0 and +1 it has moved so far that it is really an interstitial beside a vacancy. Only the nearest neighbours are listed, so longer bonds may be left out."]}, "run_times": {"this_property": ["Our DFT code, r²SCAN single point (48 atoms, 15 k-points): 39 s on 4 vCPUs (Intel Xeon 6975P-C).", "Our DFT code, HSE06 single point with band energies (48 atoms, 9 k-points, bands at 2 k-points): 4.8 min on 32 vCPUs (Intel Xeon).", "Our DFT code, r²SCAN single point with band energies (48 atoms, 30 k-points, bands at 4 k-points): 99 s on 4 vCPUs (Intel Xeon Platinum 8259CL).", "Our DFT code, r²SCAN DFPT Γ-point phonons, permittivity and Born charges with their ground state (48 atoms, 15 k-points, further k-points of its own for the field's response): 10 s on one H100 GPU.", "pydefect, finite-size charge corrections, 21 runs: 2 to 3 s each on 4 vCPUs, summing to 51 s.", "Its runs, timed or not, include those on the perfect crystal, and any on an element, but not those behind its hull of competing phases."]}}